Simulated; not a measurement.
{"material": "amorphous Be₀.₅Zr₀.₅O₁.₀₉N₀.₂₇ on monolayer WS₂", "family": "amorphous insulators on monolayer channels", "design": {"channel": "WS2", "host": "Zr", "guest": "Be", "share": 0.5, "nitrogen": 0.2}, "what": "band alignment of amorphous Be₀.₅Zr₀.₅O₁.₀₉N₀.₂₇ and monolayer WS₂, as the mean of 16 stacks", "method": "A stack is periodic, with one perfect trigonal prismatic sheet of 12 formula units between the two faces of a film of the insulator. The film was melted and quenched alone by the learned potential PET-MAD, with every mass set to 25 u, and four hydrogens on each face, which extra anions balance (two H₂O in an oxide). Restraints kept it within 21 Å, the anions apart, and each hydrogen on an anion near its face. That potential, with D3's dispersion, laid the sheet on the film and set the stack's height. Then r²SCAN+rVV10 relaxed its atoms for up to about eight steps at Γ, and r²SCAN at one other k-point lined up the sheet and the film's middle by the potentials at their atoms. The insulator's edges are medians over 6 cells of the glass alone, which PET-MAD quenched and r²SCAN relaxed. They are from PBE0 with 1/ε∞ of exact exchange, in one snapshot of PET-MAD's zero-point and 300 K vibrations. The sheet is cut from the 2H crystal, as r²SCAN+rVV10 relaxes that. Its edges are the free sheet's in HSE06, each moved as spin–orbit coupling moves r²SCAN's. The code is our DFT code, but for the crystal, the spin–orbit shifts and the glass's ε∞, which are VASP's. The optical permittivity is from r²SCAN in VASP.", "check_against_measurements": {"summary": "This method failed its check, against 20 barriers for holes by photoemission on MoS₂ and WS₂ of one or more layers. A change of insulator was 1.31 eV off (root mean square), where 0.5 was allowed and predicting no change gives 1.28. The values were 1.0 eV off, and the worst, one each of TiO₂ and ZnO, 2.5 eV. Three changes of channel on silica were 0.95 eV off, against 0.57. Six conduction edges by internal photoemission were from 0.4 eV too low to 1.4 eV too high. These figures are from before hydrogen was tethered to the anions in the melt. The channel's gap, which the barrier for electrons subtracts, is unchecked, as are the density, the permittivity and the bonds.", "properties": {}}, "caveats": ["The barriers rest on the dipoles of the film's faces, which the potential and the assumed amount of hydrogen set, and the standard errors leave that out. The potential feels no long-range field, and nothing keeps a film unpolarised. So a stack's barriers are for the film's middle, between faces whose own can differ by 2 eV. An insulator that is grown on a sheet may meet it quite differently, and its screening of the sheet's gap isn't included.", "A stack has a gap if r²SCAN gives it over 0.3 eV at its one k-point. The others are averaged in, and the mean is unsound if they are the majority.", "By our own rule, a cell is partly crystallised if its cations' strongest Bragg peak is over half a perfect crystal's. Glassy ones have 0.15 to 0.4 of it, and some lie between.", "The hybrid's gaps of these glasses can miss those of real films by about 2 eV either way. Silica's is 9.9 eV against a measured 8.9 (Afanas'ev and Stesmans, 2000).", "The quick quench leaves defects in some films, such as molecules of water, or silicon with under four anions."], "against_photoemission": "This very pair wasn't compared. In the check's ZrO₂ on monolayer WS₂, the barrier for holes is 0.57 eV below one group's measured value. Nitrogen moves the valence edge, and this design may miss by another amount.", "percent_of_stacks_with_a_gap": 100.0, "channel_gap_ev": 2.09, "values": {"electron_barrier_ev": 1.713, "hole_barrier_ev": 0.813, "insulator_gap_ev": 4.616, "density_g_cm3": 4.488, "optical_permittivity": 4.505}, "standard_errors_of_sampling": {"electron_barrier_ev": 0.123, "hole_barrier_ev": 0.091, "insulator_gap_ev": 0.087, "density_g_cm3": 0.049, "optical_permittivity": 0.036}, "standard_deviation_between_stacks_ev": 0.321, "with_the_glass_edges_from": {"r2scan": {"electron_barrier_ev": 1.28, "hole_barrier_ev": 0.055}, "hse06": {"electron_barrier_ev": 1.56, "hole_barrier_ev": 0.66}, "dielectric_dependent_pbe0_at_rest": {"electron_barrier_ev": 1.844, "hole_barrier_ev": 0.915}}, "partly_crystallised_but_counted_with_the_rest": {"stacks": "0 of 16", "cells_of_the_glass": "0 of 6"}, "estimate_for_four_sheets": {"how": "No such stack was calculated. Four free sheets' edges are placed by the potentials at their outermost sheet's atoms, in the monolayer's line-up. They are from a 6×6 k-mesh, which can widen the gap by about 0.1 eV.", "electron_barrier_ev": 1.748, "hole_barrier_ev": 1.194, "channel_gap_ev": 1.674}, "definitions": "The barrier for holes is the channel's valence edge less the insulator's, and that for electrons is the insulator's conduction edge less the channel's. By our own rule, the glass's valence edge passes over one filled level for every 20 anions, which in oxides usually puts it 0.2 to 0.7 eV under the highest, and with nitrogen can put it further. Its conduction edge passes over up to as many empty levels that are spread over fewer than ten atoms.", "run_times": ["r²SCAN and HSE06 on the channel in our DFT code, 2 runs (3 to 12 atoms): 22 to 28 s each on 16 vCPUs (AMD EPYC, Intel Xeon).", "melt, quench and vibrations of the glass with PET-MAD, 6 runs (118 atoms): 1,727 to 2,788 s each on 4 vCPUs (AMD EPYC).", "r²SCAN relaxation of the glass in our DFT code, 6 runs (118 atoms): 115 to 285 s each on 16 vCPUs (AMD EPYC, Intel Xeon).", "levels of the glass in our DFT code, once with HSE06 and twice with dielectric-dependent PBE0, 6 runs (118 atoms): 166 to 316 s each on 16 vCPUs (AMD EPYC, Intel Xeon).", "melt and quench of the film with PET-MAD, 16 runs (144 atoms): 1,504 to 3,617 s each on 4 vCPUs (AMD EPYC, Intel Xeon).", "relaxation of the sheet on the film with PET-MAD and D3, 16 runs (180 atoms): 311 to 709 s each on 4 vCPUs (AMD EPYC, Intel Xeon).", "r²SCAN+rVV10 relaxation of the stack in our DFT code, 16 runs (180 atoms): 58 to 144 s each on 16 vCPUs (AMD EPYC, Intel Xeon)."]}